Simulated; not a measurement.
{"formula": "Nb4FeC2", "space_group": "Cmcm", "property": "magnetocrystalline anisotropy and orbital moments", "method": {"name": "r²SCAN with spin–orbit coupling, in the projected form, by second variation, summed by tetrahedra", "program": "dft", "known_error": "On 20 ferromagnetic metals in our tests, given their measured structures and orders, it had the measured easy direction for 16 and the anisotropy constant within a factor of two for 10, but another order can reverse its sign. r²SCAN has no unique form for spins that can tilt. On 60 random magnets with small cells, in the DFT code but with smearing, older PAW data and coarser k-meshes, the spin–orbit part in its multicollinear form, which we trust less, differed from the projected form's by a median of 21%, and had the other sign for 6. In the projected form, second variation came within 10% of self-consistent runs for 56 of the 58 of those that had both."}, "notes": ["The anisotropy field is 2K/M, the magnetic hardness is √(K/μ₀M²), and the bound on the energy product is for a coercivity as large as that field.", "The anisotropy is for 0 K, and includes the dipolar energy. We haven't tested the orbital moments against measurements.", "An element's sites are numbered as they come in the structure.", "The remaining notes are on the crystal's structure and ground state.", "r²SCAN puts the magnetic metals Cr, Fe and Co too low in energy beside many of their compounds, so one that has been made can seem unstable, most of all where that element is among its competing phases.", "r²SCAN can give a metal moments that are too large, or that the real one lacks, and can choose the wrong order."], "values": {"anisotropy_constant_MJ_per_m3": 0.33, "anisotropy_energy_meV_per_magnetic_atom": 0.2, "easy_axis": "b", "hard_axis": "c", "direction_is_clear_of_the_k_point_error": true, "anisotropy_field_T": 4.0, "magnetic_hardness_parameter": 3.08, "bound_on_the_energy_product_kJ_per_m3": 9, "spin_magnetisation_T": 0.21, "orbital_moments_μB": {"spins along b": {"Nb2": -0.003, "Nb3": -0.003, "Fe": 0.064}, "spins along a": {"Nb2": -0.007, "Nb3": -0.006, "Fe": 0.065}}}, "structure": {"cell": {"a": 3.189, "b": 10.608, "c": 11.208}, "sites": [["Nb", "4a", 0, 0, 0], ["Nb", "4c", 0, 0.4282, 0.25], ["Nb", "8f", 0, 0.2681, 0.6094], ["Fe", "4c", 0, 0.1093, 0.25], ["C", "8f", 0, 0.3649, 0.0624]], "relaxed_in": "r²SCAN", "starting_structure": "a calculated one from the Alexandria database"}, "ground_state": {"method": "r²SCAN", "program": "dft", "energy_above_hull_meV_per_atom": 74, "magnetic_order": "ferromagnetic"}, "notes_on_the_results": {"notes": ["Spin–orbit coupling is added to the collinear state by second variation. In r²SCAN the spin moments within atomic spheres are Nb1 0.04, Nb2 −0.12, Nb3 −0.06, Fe 2.08 μB.", "The easiest direction is b. Spins along a cost 0.197 meV per magnetic atom more, and along c, the hardest, 0.516. The barrier between the first two is K = 0.333 MJ/m³, to within about 0.020 from the k-points and how they are summed.", "In meV per magnetic atom, the energy along a less that along b is made of +0.236 from spin–orbit coupling in second variation with smearing, −0.024 from removing the smearing and −0.015 from the dipolar fields between the atoms (without a sample's shape). Half the change in each element's spin–orbit energy is Nb +0.168, Fe +0.067, C +0.000. That splits what two elements cause together equally between them, and would add up to the first part if second order were exact.", "Orbital moments are means over a site's atoms, projected on orthogonalised (Löwdin) atomic orbitals, in second variation, and positive where parallel to the atom's spin.", "The dipolar part is summed over the spin density of the run without spin–orbit coupling. It leaves out each atom's field on itself, taking an atom to be all the points that lie nearest to it.", "In its projected form, r²SCAN sees the spin density only along the direction that is being tested, so a tilt of the spins away from that direction has no exchange field.", "The finest k-mesh has 1,536 points. The directions' energies are summed on it by tetrahedra, which have no smearing but converge more slowly with the k-mesh. The density, the spin and orbital moments and the elements' shares have a Gaussian smearing of 0.1 eV. The PAW data and the cutoff, of 561 eV, are the defaults of the DFT code."]}, "run_times": {"this_property": ["r²SCAN single point (14 atoms, 192 k-points, spin-polarised): 29 s on 4 vCPUs (Intel Xeon).", "NumPy and SciPy, dipolar sum over the spin density: 6 s on 4 vCPUs (Intel Xeon).", "r²SCAN single point with force-theorem magnetic anisotropy, continued from the converged state, 2 runs (14 atoms, 192 k-points, spin-polarised): 1.7 min and 5.8 min (1,536-point k-mesh for the non-self-consistent bands) on 4 vCPUs (Intel Xeon).", "Together these used 32 vCPU-minutes."]}}